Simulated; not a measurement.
{"formula": "Zr4CuGe", "space_group": "P4/mcc", "property": "optical response and colour of a metal", "method": {"name": "r²SCAN", "program": "dft", "known_error": "In our tests on 21 metals, its reflectance near 633 nm missed the measured one by 4 percentage points in the median, but by 19 to 28 in copper, TiN and AuAl₂, and in an earlier test by 38 in VN."}, "notes": ["The spectrum is that of independent particles, without local fields or spin–orbit coupling. The free electrons' damping isn't calculated, but taken as 0.1 eV. The transitions between bands are smeared by 0.1 eV, and their lifetimes, which would smooth peaks and dips, are left out.", "A reflectance is a flat surface's at normal incidence, and the colour is that of its mirror reflection in daylight. They and ε are means over polarisations. The film is free-standing and has that mean ε, and the sunlight is AM1.5G. The sphere is far smaller than the wavelength, and a value for a range is a mean over photon energy.", "The lowest plasmon is taken as the first energy at which ε₁ rises through zero with an ε₂ under 2, or under 5 if that zero is sharp. The strongest peak of energy loss can lie far higher. Over 8 eV ε₁ often grazes zero, so the plasmon can be many eV wide, and another zero could have counted. Its energy hasn't been tested against measurement."], "structure": {"cell": {"a": 6.624, "c": 5.382}, "sites": [["Zr", "8m", 0.1533, 0.3414, 0], ["Cu", "2a", 0, 0, 0.25], ["Ge", "2c", 0.5, 0.5, 0.25]], "relaxed_in": "r²SCAN", "starting_structure": "a calculated one from the Alexandria database"}, "values": {"unscreened_plasma_energy_of_free_electrons_eV": 3.0, "least_unscreened_plasma_energy_over_polarisations_eV": 2.55, "polarisation_of_plasmon_and_onset": "along c", "lowest_plasmon_eV": 16.33, "interband_onset_eV": null, "reflectance_percent": {"450 nm": 46, "550 nm": 56, "633 nm": 56, "650 nm": 56}, "permittivity_at_633_nm": {"ε1": -2.2, "ε2": 19}, "interband_ε2": {"0.5 eV": 86, "0.75 eV": 59, "1 eV": 40, "1.25 eV": 29, "1.5 eV": 22, "2 eV": 19, "3 eV": 12, "5 eV": 9.0}, "plasmonic_quality_−ε1/ε2_at_633_nm": 0.11, "colour_CIELAB": {"L*": 79, "a*": 0, "b*": 8, "C*": 8}, "sunlight_absorbed_by_an_opaque_piece_percent": 41, "daylight_through_a_10_nm_film_percent": 27, "width_of_hyperbolic_range_eV": 0.0, "absorption_of_a_small_sphere_in_water_um2_per_um3": {"400 to 700 nm": 17, "700 to 1350 nm": 5.3}, "mean_interband_ε2_from_800_to_2500_nm": 44}, "ground_state": {"method": "r²SCAN", "program": "dft", "energy_above_hull_meV_per_atom": 42, "magnetic_order": "none"}, "notes_on_the_results": {"notes": ["The free electrons' plasma energy is 3.00 eV (2.5 across c and 3.7 along c). The plasmon is given for light polarised along c, where the crystal conducts best. That polarisation's ε₁ first rises through zero at 3.18 eV, but with an ε₂ of 10 that is too damped to count as a plasmon. The lowest zero that is sharp, or has little loss, is the plasmon at 16.33 eV.", "For light polarised along c, the ε₂ of the transitions between bands is already over 1 at 0.3 eV, the lowest energy that is looked at, so no onset is given. A clear window, in which it stays under 1 just above the plasmon, is looked for only where the plasmon lies under 5 eV.", "At 633 nm, by axis, ε is 0.19 + 20i across c and −7.0 + 18i along c. Depending on the polarisation, it reflects 54% across c and 61% along c, a contrast of 7 points.", "The absorption of a small sphere of it in water has no strong, clear peak between 0.5 and 5 eV, but rises to 54 μm² per μm³ by 5 eV. The sphere's plasmon needs ε₁ near −3.5 and a small ε₂.", "From 4.20 eV to 5.00 eV, ε₁ is negative for one polarisation and positive for another, and that is the widest of several such stretches. But to count as hyperbolic it has to be larger in size than ε₂ in both, and no such range is 0.05 eV wide. Within that stretch it comes nearest at 4.60 eV, where ε is −1.3 + 9.5i across c and 1.1 + 9.0i along c.", "The remaining notes are on the crystal's structure and ground state.", "Another structure of this formula, one from Alexandria in space group I422, lies 13 meV per atom below the crystal."]}, "run_times": {"this_property": ["r²SCAN single point with independent-particle optics (12 atoms, 250 k-points, 191 bands, k·p interpolation between the k-points): 2.1 min on 4 vCPUs (Intel Xeon)."]}}